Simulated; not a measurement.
{"material": "amorphous Sn₀.₉Ti₀.₁O₂ on Si", "family": "amorphous insulators on silicon, germanium and other cubic channels", "design": {"channel": "Si", "host": "Sn", "guest": "Ti", "share": 0.1, "nitrogen": 0}, "what": "one periodic stack of amorphous Sn₀.₉Ti₀.₁O₂ and Si(001), with two interfaces", "formula": "Sn36Ti4O96Si88", "method": "A stack is periodic, with two abrupt interfaces on Si(001), and has no native oxide, interlayer, hydrogen or fixed charge. The insulator has just enough extra anions to take the electrons of the faces' cut bonds. The insulator was melted and quenched between the faces by the learned potential PET-MAD, with every mass set to 25 u, under restraints that keep the channel whole, its back bonds free of anions, the anions apart and the film unpolarised. Then r²SCAN relaxed it for up to about eight steps at one k-point, with the channel's inner planes held, and lined up the two sides by the potentials at their atoms. The insulator's edges are medians over 6 cells of the glass alone, which PET-MAD quenched and r²SCAN relaxed. They are from PBE0 with 1/ε∞ of exact exchange, in one snapshot of PET-MAD's zero-point and 300 K vibrations. The channel's edges are HSE06's at r²SCAN's lattice, with the valence edge raised as spin–orbit coupling raises r²SCAN's. The code is our DFT code, but for the channel's lattice and spin–orbit shift and the glass's ε∞, which are VASP's.", "check_against_measurements": {"summary": "This method failed its check, against internal photoemission from one group on 12 channels and photoemission from seven groups on silicon. Between channels, a change in the insulator's conduction edge over the channel's valence edge was 0.68 eV off (root mean square), where 0.5 was allowed and predicting no change gives 0.70. A change of insulator was 0.69 eV off for electrons, against 0.64, and 0.87 for holes, against 0.92. Without silica, both were about twice as far off as predicting no change. Against internal photoemission, the conduction edges of insulators other than silica lay 0.5 eV too low on silicon, on average, and 0.5 eV too high on germanium. Barriers for holes were 0.7 eV too high on average, and Al₂O₃'s and HfO₂'s on silicon 0.9 to 2.3 eV too high. Nine of the alloy channels weren't compared, SiGe among them. The channel's gap, which the barrier for electrons subtracts, is unchecked, as are the density, the permittivity and the bonds.", "properties": {}}, "caveats": ["The potential feels no long-range field, and it sets where the ions near the interface end up, and so the interface's dipole. Melting eight pairs again in r²SCAN moved their mean barriers by up to 0.7 eV, and the standard errors leave that out.", "A stack has a gap if r²SCAN gives it over 0.3 eV at its one k-point. The others are averaged in, and the mean is unsound if they are the majority.", "By our own rule, a cell is partly crystallised if its cations' strongest Bragg peak is over half a perfect crystal's. Glassy ones have 0.15 to 0.4 of it, and some lie between.", "The hybrid's gaps of these glasses can miss those of real films by about 2 eV either way. Silica's is 9.9 eV against a measured 8.9 (Afanas'ev and Stesmans, 2000)."], "this_stack": {"electron_barrier_ev": -0.647, "hole_barrier_ev": 2.95, "r2scan_gap_at_one_k_point_ev": 0.65}, "mean_of_all_stacks": {"electron_barrier_ev": null, "hole_barrier_ev": null, "percent_with_a_gap": 30.0}, "partly_crystallised": false, "strongest_bragg_peak_of_the_cations": 0.358, "mean_atom_of_the_channel_faces": {"bonds_to_insulator_anions": 2.188, "bonds_to_insulator_cations": 0.0, "bonds_along_the_face": 0.0, "share_with_under_four_bonds": 0.062}, "largest_force_left_ev_angstrom": 0.388, "quench_ps": 15.0, "structure_from_learned_potential": {"lattice_angstrom": [[10.88, 0.0, 0.0], [0.0, 10.88, 0.0], [0.0, 0.0, 31.249]], "sites_fractional": [["Si", 0.0293, 0.9857, 0.443], ["Si", 0.3115, 0.2554, 0.4391], ["Si", 0.9499, 0.4918, 0.4372], ["Si", 0.2754, 0.7671, 0.4366], ["Si", 0.4826, 0.9732, 0.4351], ["Si", 0.7471, 0.2783, 0.4453], ["Si", 0.4992, 0.489, 0.4395], ["Si", 0.7051, 0.7125, 0.4354], ["Si", 0.1005, 0.381, 0.3963], ["Si", 0.3831, 0.1154, 0.3895], ["Si", 0.1339, 0.8723, 0.3905], ["Si", 0.3758, 0.6184, 0.3935], ["Si", 0.6247, 0.3728, 0.3911], ["Si", 0.8719, 0.1178, 0.4032], ["Si", 0.622, 0.8679, 0.3911], ["Si", 0.8578, 0.6267, 0.3893], ["Si", 0.9902, 0.2422, 0.3517], ["Si", 0.2501, 0.9999, 0.347], ["Si", 0.9981, 0.749, 0.3496], ["Si", 0.2435, 0.4976, 0.3511], ["Si", 0.5029, 0.2478, 0.3478], ["Si", 0.7519, 0.0009, 0.3519], ["Si", 0.4953, 0.7453, 0.3482], ["Si", 0.7453, 0.4961, 0.3465], ["Si", 0.125, 0.125, 0.3046], ["Si", 0.375, 0.375, 0.3046], ["Si", 0.125, 0.625, 0.3046], ["Si", 0.375, 0.875, 0.3046], ["Si", 0.625, 0.125, 0.3046], ["Si", 0.875, 0.375, 0.3046], ["Si", 0.625, 0.625, 0.3046], ["Si", 0.875, 0.875, 0.3046], ["Si", 0.0, 0.0, 0.2611], ["Si", 0.25, 0.25, 0.2611], ["Si", 0.0, 0.5, 0.2611], ["Si", 0.25, 0.75, 0.2611], ["Si", 0.5, 0.0, 0.2611], ["Si", 0.75, 0.25, 0.2611], ["Si", 0.5, 0.5, 0.2611], ["Si", 0.75, 0.75, 0.2611], ["Si", 0.125, 0.375, 0.2176], ["Si", 0.375, 0.125, 0.2176], ["Si", 0.125, 0.875, 0.2176], ["Si", 0.375, 0.625, 0.2176], ["Si", 0.625, 0.375, 0.2176], ["Si", 0.875, 0.125, 0.2176], ["Si", 0.625, 0.875, 0.2176], ["Si", 0.875, 0.625, 0.2176], ["Si", 0.0, 0.25, 0.1741], ["Si", 0.25, 0.0, 0.1741], ["Si", 0.0, 0.75, 0.1741], ["Si", 0.25, 0.5, 0.1741], ["Si", 0.5, 0.25, 0.1741], ["Si", 0.75, 0.0, 0.1741], ["Si", 0.5, 0.75, 0.1741], ["Si", 0.75, 0.5, 0.1741], ["Si", 0.125, 0.125, 0.1306], ["Si", 0.375, 0.375, 0.1306], ["Si", 0.125, 0.625, 0.1306], ["Si", 0.375, 0.875, 0.1306], ["Si", 0.625, 0.125, 0.1306], ["Si", 0.875, 0.375, 0.1306], ["Si", 0.625, 0.625, 0.1306], ["Si", 0.875, 0.875, 0.1306], ["Si", 0.0017, 0.9986, 0.0862], ["Si", 0.2546, 0.2498, 0.0831], ["Si", 0.0025, 0.4914, 0.0862], ["Si", 0.2486, 0.7545, 0.0868], ["Si", 0.4972, 0.0014, 0.085], ["Si", 0.7522, 0.2523, 0.0857], ["Si", 0.4975, 0.5008, 0.0868], ["Si", 0.7516, 0.7506, 0.0869], ["Si", 0.131, 0.3762, 0.0385], ["Si", 0.3763, 0.1212, 0.0356], ["Si", 0.1231, 0.8731, 0.0402], ["Si", 0.3727, 0.6286, 0.0446], ["Si", 0.639, 0.3949, 0.0445], ["Si", 0.8834, 0.1296, 0.0432], ["Si", 0.6329, 0.8825, 0.0435], ["Si", 0.8681, 0.6121, 0.045], ["Si", 0.0175, 0.2349, 0.9955], ["Si", 0.2186, 0.0196, 0.9923], ["Si", 0.0138, 0.7162, 0.0032], ["Si", 0.2358, 0.5289, 0.9962], ["Si", 0.5137, 0.1809, 0.978], ["Si", 0.7432, 0.0268, 0.9994], ["Si", 0.5133, 0.744, 0.0045], ["Si", 0.7165, 0.5356, 0.9936], ["O", 0.2389, 0.096, 0.5724], ["O", 0.4811, 0.2761, 0.865], ["Sn", 0.2092, 0.1148, 0.8902], ["Sn", 0.6211, 0.001, 0.6], ["O", 0.0176, 0.9307, 0.7191], ["O", 0.2225, 0.9953, 0.6451], ["O", 0.7918, 0.6385, 0.6167], ["O", 0.7568, 0.2895, 0.6433], ["Sn", 0.1566, 0.1782, 0.522], ["O", 0.1233, 0.6261, 0.986], ["O", 0.4695, 0.4583, 0.7869], ["O", 0.6747, 0.2335, 0.7527], ["O", 0.0215, 0.1094, 0.8865], ["O", 0.5143, 0.8871, 0.7127], ["O", 0.0878, 0.4467, 0.7001], ["O", 0.4742, 0.0598, 0.5682], ["O", 0.8771, 0.6092, 0.7795], ["O", 0.2303, 0.3128, 0.6326], ["O", 0.5373, 0.1183, 0.6472], ["O", 0.3021, 0.5309, 0.5804], ["Sn", 0.5813, 0.1233, 0.8795], ["O", 0.2084, 0.1927, 0.8276], ["Sn", 0.5118, 0.1769, 0.5173], ["O", 0.9748, 0.0874, 0.6398], ["Sn", 0.164, 0.7666, 0.8465], ["O", 0.9427, 0.1137, 0.7997], ["O", 0.0228, 0.8401, 0.8054], ["O", 0.1451, 0.8317, 0.5597], ["O", 0.439, 0.8132, 0.9672], ["O", 0.4781, 0.6674, 0.5485], ["O", 0.327, 0.4828, 0.6996], ["O", 0.9231, 0.7576, 0.9661], ["Ti", 0.4013, 0.8038, 0.7455], ["Sn", 0.8717, 0.8515, 0.9163], ["O", 0.1889, 0.9638, 0.8419], ["O", 0.6138, 0.6439, 0.9859], ["O", 0.8038, 0.4531, 0.8626], ["O", 0.9057, 0.7758, 0.546], ["O", 0.3162, 0.4548, 0.8539], ["O", 0.6525, 0.1483, 0.9946], ["O", 0.8139, 0.7906, 0.703], ["O", 0.5398, 0.0354, 0.4775], ["O", 0.6721, 0.8675, 0.5568], ["O", 0.5432, 0.7957, 0.624], ["Sn", 0.222, 0.3196, 0.7024], ["Sn", 0.6384, 0.6996, 0.5792], ["O", 0.9859, 0.8652, 0.4706], ["O", 0.1119, 0.6014, 0.6334], ["Sn", 0.6871, 0.5715, 0.8904], ["O", 0.0333, 0.6627, 0.724], ["O", 0.7845, 0.0709, 0.709], ["Sn", 0.1858, 0.6119, 0.692], ["O", 0.9923, 0.8511, 0.6306], ["O", 0.1029, 0.1836, 0.7318], ["Sn", 0.9203, 0.7849, 0.7571], ["Sn", 0.0971, 0.9804, 0.5959], ["O", 0.2554, 0.9845, 0.9409], ["Sn", 0.413, 0.8998, 0.9134], ["O", 0.585, 0.9207, 0.8881], ["O", 0.296, 0.7484, 0.7015], ["Sn", 0.805, 0.9191, 0.5097], ["O", 0.2741, 0.9459, 0.7526], ["Sn", 0.9042, 0.2613, 0.8939], ["O", 0.4962, 0.0832, 0.9383], ["O", 0.7276, 0.9238, 0.6442], ["O", 0.3895, 0.3762, 0.4301], ["O", 0.1681, 0.2937, 0.4333], ["Sn", 0.7678, 0.0883, 0.775], ["Sn", 0.7069, 0.4744, 0.6471], ["O", 0.7947, 0.9781, 0.9539], ["Sn", 0.4978, 0.5081, 0.7253], ["O", 0.5039, 0.3184, 0.9598], ["O", 0.4566, 0.2961, 0.5635], ["Sn", 0.9665, 0.6904, 0.6007], ["O", 0.1148, 0.0745, 0.4722], ["O", 0.6416, 0.0568, 0.8217], ["Sn", 0.1791, 0.0272, 0.7069], ["Sn", 0.0546, 0.7233, 0.5091], ["O", 0.1596, 0.352, 0.5327], ["Sn", 0.8882, 0.9516, 0.6737], ["O", 0.0023, 0.5823, 0.4722], ["O", 0.7695, 0.8906, 0.7813], ["O", 0.7373, 0.2038, 0.8956], ["O", 0.9693, 0.3888, 0.7748], ["O", 0.7742, 0.7297, 0.8843], ["O", 0.1097, 0.1203, 0.9824], ["Sn", 0.3517, 0.1565, 0.622], ["O", 0.2869, 0.6988, 0.8005], ["O", 0.0146, 0.3357, 0.8493], ["Sn", 0.6347, 0.7905, 0.6811], ["O", 0.5096, 0.5301, 0.8929], ["O", 0.9658, 0.3698, 0.6007], ["Sn", 0.4177, 0.61, 0.8365], ["O", 0.6114, 0.5094, 0.5911], ["O", 0.4174, 0.1693, 0.7804], ["O", 0.0757, 0.6089, 0.8551], ["O", 0.744, 0.7594, 0.4815], ["O", 0.0058, 0.1099, 0.5568], ["O", 0.3044, 0.497, 0.9529], ["Sn", 0.3916, 0.3854, 0.9126], ["Sn", 0.343, 0.0227, 0.8061], ["Ti", 0.0797, 0.2557, 0.7906], ["O", 0.5709, 0.3773, 0.6859], ["O", 0.3328, 0.201, 0.4884], ["O", 0.0392, 0.8587, 0.8885], ["O", 0.3876, 0.0471, 0.8695], ["O", 0.5933, 0.6785, 0.8368], ["O", 0.8551, 0.3828, 0.4551], ["Sn", 0.3244, 0.7321, 0.5902], ["O", 0.0526, 0.5867, 0.5568], ["Sn", 0.6404, 0.8603, 0.8298], ["O", 0.2183, 0.7167, 0.4806], ["Ti", 0.9861, 0.9817, 0.8426], ["O", 0.8276, 0.4856, 0.695], ["Sn", 0.4586, 0.4776, 0.5515], ["Ti", 0.9469, 0.5061, 0.7308], ["Sn", 0.6518, 0.2055, 0.6903], ["O", 0.6055, 0.606, 0.6807], ["O", 0.4983, 0.6718, 0.7524], ["O", 0.956, 0.295, 0.9532], ["O", 0.7561, 0.5001, 0.9458], ["Sn", 0.3674, 0.3186, 0.8117], ["O", 0.2587, 0.2594, 0.9212], ["O", 0.2183, 0.351, 0.7698], ["O", 0.8353, 0.955, 0.8619], ["Sn", 0.9502, 0.5066, 0.8299], ["O", 0.3181, 0.1655, 0.6903], ["O", 0.4668, 0.8829, 0.8003], ["O", 0.6054, 0.6052, 0.4407], ["Sn", 0.8863, 0.2082, 0.6002], ["O", 0.3774, 0.8728, 0.4486], ["O", 0.3326, 0.7582, 0.8804], ["O", 0.6646, 0.2474, 0.4875], ["O", 0.5001, 0.459, 0.4912], ["Sn", 0.1367, 0.4378, 0.5887], ["O", 0.7435, 0.1198, 0.5755]]}, "structure_after_r2scan": {"lattice_angstrom": [[10.88, 0.0, 0.0], [0.0, 10.88, 0.0], [0.0, 0.0, 31.249]], "sites_fractional": [["Si", 0.0291, 0.9852, 0.446], ["Si", 0.3141, 0.2588, 0.4405], ["Si", 0.9533, 0.4931, 0.4362], ["Si", 0.2737, 0.7709, 0.439], ["Si", 0.4832, 0.9737, 0.4342], ["Si", 0.754, 0.2783, 0.4426], ["Si", 0.507, 0.4891, 0.4404], ["Si", 0.7042, 0.7194, 0.434], ["Si", 0.1038, 0.3818, 0.3967], ["Si", 0.3824, 0.118, 0.3904], ["Si", 0.1323, 0.8737, 0.3914], ["Si", 0.3714, 0.6221, 0.3933], ["Si", 0.6275, 0.3727, 0.3891], ["Si", 0.875, 0.1178, 0.4016], ["Si", 0.6205, 0.8709, 0.3897], ["Si", 0.8601, 0.6309, 0.3904], ["Si", 0.9941, 0.2445, 0.3518], ["Si", 0.2505, 0.0006, 0.3478], ["Si", 0.9986, 0.75, 0.3495], ["Si", 0.2432, 0.4966, 0.3511], ["Si", 0.5018, 0.2474, 0.3475], ["Si", 0.7524, 0.0014, 0.3512], ["Si", 0.4946, 0.7455, 0.3483], ["Si", 0.7485, 0.5001, 0.3468], ["Si", 0.125, 0.125, 0.3046], ["Si", 0.375, 0.375, 0.3046], ["Si", 0.125, 0.625, 0.3046], ["Si", 0.375, 0.875, 0.3046], ["Si", 0.625, 0.125, 0.3046], ["Si", 0.875, 0.375, 0.3046], ["Si", 0.625, 0.625, 0.3046], ["Si", 0.875, 0.875, 0.3046], ["Si", 0.0, 0.0, 0.2611], ["Si", 0.25, 0.25, 0.2611], ["Si", 0.0, 0.5, 0.2611], ["Si", 0.25, 0.75, 0.2611], ["Si", 0.5, 0.0, 0.2611], ["Si", 0.75, 0.25, 0.2611], ["Si", 0.5, 0.5, 0.2611], ["Si", 0.75, 0.75, 0.2611], ["Si", 0.125, 0.375, 0.2176], ["Si", 0.375, 0.125, 0.2176], ["Si", 0.125, 0.875, 0.2176], ["Si", 0.375, 0.625, 0.2176], ["Si", 0.625, 0.375, 0.2176], ["Si", 0.875, 0.125, 0.2176], ["Si", 0.625, 0.875, 0.2176], ["Si", 0.875, 0.625, 0.2176], ["Si", 0.0, 0.25, 0.1741], ["Si", 0.25, 0.0, 0.1741], ["Si", 0.0, 0.75, 0.1741], ["Si", 0.25, 0.5, 0.1741], ["Si", 0.5, 0.25, 0.1741], ["Si", 0.75, 0.0, 0.1741], ["Si", 0.5, 0.75, 0.1741], ["Si", 0.75, 0.5, 0.1741], ["Si", 0.125, 0.125, 0.1306], ["Si", 0.375, 0.375, 0.1306], ["Si", 0.125, 0.625, 0.1306], ["Si", 0.375, 0.875, 0.1306], ["Si", 0.625, 0.125, 0.1306], ["Si", 0.875, 0.375, 0.1306], ["Si", 0.625, 0.625, 0.1306], ["Si", 0.875, 0.875, 0.1306], ["Si", 0.0033, 0.9972, 0.087], ["Si", 0.2543, 0.2505, 0.0838], ["Si", 0.0022, 0.4919, 0.0866], ["Si", 0.2487, 0.7542, 0.087], ["Si", 0.4976, 0.0013, 0.0856], ["Si", 0.7525, 0.2517, 0.0864], ["Si", 0.4973, 0.5003, 0.0865], ["Si", 0.7513, 0.751, 0.0875], ["Si", 0.1326, 0.379, 0.0394], ["Si", 0.3756, 0.1215, 0.0372], ["Si", 0.1228, 0.8729, 0.0403], ["Si", 0.3734, 0.6295, 0.0448], ["Si", 0.6442, 0.3974, 0.0444], ["Si", 0.8849, 0.1297, 0.0456], ["Si", 0.6342, 0.8838, 0.0444], ["Si", 0.8678, 0.6133, 0.0462], ["Si", 0.0188, 0.235, 0.9997], ["Si", 0.2197, 0.0218, 0.9948], ["Si", 0.0121, 0.7172, 0.0043], ["Si", 0.2357, 0.5321, 0.9974], ["Si", 0.512, 0.1841, 0.9808], ["Si", 0.7435, 0.031, 0.0023], ["Si", 0.5151, 0.7459, 0.0063], ["Si", 0.7191, 0.5395, 0.9932], ["O", 0.2484, 0.0751, 0.5711], ["O", 0.4835, 0.2792, 0.8685], ["Sn", 0.2156, 0.1202, 0.8929], ["Sn", 0.646, 0.0305, 0.601], ["O", 0.0168, 0.9394, 0.7244], ["O", 0.2092, 0.9793, 0.6511], ["O", 0.8097, 0.6502, 0.6269], ["O", 0.7784, 0.3027, 0.6492], ["Sn", 0.1671, 0.1758, 0.5255], ["O", 0.1216, 0.6272, 0.9872], ["O", 0.4773, 0.454, 0.7897], ["O", 0.6898, 0.2423, 0.7572], ["O", 0.0296, 0.1081, 0.8917], ["O", 0.532, 0.8766, 0.7123], ["O", 0.0947, 0.4597, 0.705], ["O", 0.4995, 0.0709, 0.5661], ["O", 0.8892, 0.6197, 0.7832], ["O", 0.2285, 0.3393, 0.6365], ["O", 0.5696, 0.1254, 0.6514], ["O", 0.3374, 0.5436, 0.5823], ["Sn", 0.5826, 0.126, 0.8823], ["O", 0.2105, 0.2007, 0.8313], ["Sn", 0.5212, 0.18, 0.514], ["O", 0.976, 0.0979, 0.6444], ["Sn", 0.1628, 0.7661, 0.8526], ["O", 0.9437, 0.1178, 0.8058], ["O", 0.0272, 0.8442, 0.8097], ["O", 0.0933, 0.8324, 0.5626], ["O", 0.4402, 0.8172, 0.9696], ["O", 0.5251, 0.6692, 0.5452], ["O", 0.3344, 0.4912, 0.7029], ["O", 0.9172, 0.753, 0.9671], ["Ti", 0.4113, 0.8127, 0.7443], ["Sn", 0.8728, 0.857, 0.9193], ["O", 0.1903, 0.9688, 0.8454], ["O", 0.6143, 0.6459, 0.9865], ["O", 0.785, 0.4714, 0.8567], ["O", 0.8698, 0.7381, 0.549], ["O", 0.3187, 0.4563, 0.855], ["O", 0.6511, 0.1521, 0.998], ["O", 0.8179, 0.7996, 0.707], ["O", 0.5479, 0.0319, 0.4763], ["O", 0.6763, 0.8862, 0.5603], ["O", 0.5623, 0.7557, 0.6221], ["Sn", 0.2256, 0.3301, 0.7028], ["Sn", 0.6897, 0.7042, 0.575], ["O", 0.9779, 0.8667, 0.4733], ["O", 0.126, 0.6124, 0.6352], ["Sn", 0.683, 0.5817, 0.8908], ["O", 0.0428, 0.6741, 0.7268], ["O", 0.7894, 0.0729, 0.7139], ["Sn", 0.1933, 0.6208, 0.694], ["O", 0.9872, 0.8598, 0.6343], ["O", 0.0906, 0.1866, 0.7384], ["Sn", 0.928, 0.7935, 0.7598], ["Sn", 0.0995, 0.9867, 0.6], ["O", 0.2574, 0.989, 0.9433], ["Sn", 0.4134, 0.9033, 0.9161], ["O", 0.5848, 0.9248, 0.8904], ["O", 0.3086, 0.7535, 0.7016], ["Sn", 0.7842, 0.9355, 0.5065], ["O", 0.2789, 0.9473, 0.754], ["Sn", 0.9081, 0.2493, 0.8994], ["O", 0.4983, 0.087, 0.9408], ["O", 0.7335, 0.9252, 0.6443], ["O", 0.3944, 0.3806, 0.4339], ["O", 0.1713, 0.2997, 0.4353], ["Sn", 0.7731, 0.092, 0.7792], ["Sn", 0.7223, 0.4838, 0.6509], ["O", 0.797, 0.9855, 0.9566], ["Sn", 0.5043, 0.5103, 0.7287], ["O", 0.504, 0.3235, 0.9635], ["O", 0.4776, 0.3031, 0.5602], ["Sn", 0.9843, 0.7018, 0.6022], ["O", 0.1099, 0.0773, 0.4752], ["O", 0.6458, 0.0598, 0.8252], ["Sn", 0.1781, 0.0352, 0.7099], ["Sn", 0.0436, 0.7214, 0.5097], ["O", 0.1866, 0.3482, 0.5393], ["Sn", 0.8908, 0.9585, 0.677], ["O", 0.9981, 0.5759, 0.4752], ["O", 0.7764, 0.8946, 0.7864], ["O", 0.7358, 0.2121, 0.8986], ["O", 0.9817, 0.399, 0.7801], ["O", 0.7652, 0.745, 0.8859], ["O", 0.1118, 0.1232, 0.9849], ["Sn", 0.3749, 0.1805, 0.6159], ["O", 0.2749, 0.6962, 0.8058], ["O", 0.004, 0.3407, 0.8565], ["Sn", 0.6508, 0.785, 0.6776], ["O", 0.5074, 0.5369, 0.8944], ["O", 0.9794, 0.3905, 0.6027], ["Sn", 0.4181, 0.6108, 0.8339], ["O", 0.6487, 0.5091, 0.5911], ["O", 0.4245, 0.1668, 0.7854], ["O", 0.0672, 0.6131, 0.8628], ["O", 0.7311, 0.7711, 0.4809], ["O", 0.0169, 0.125, 0.5623], ["O", 0.3038, 0.5037, 0.9536], ["Sn", 0.395, 0.3924, 0.9149], ["Sn", 0.3438, 0.0207, 0.8086], ["Ti", 0.0851, 0.2612, 0.7915], ["O", 0.5801, 0.3813, 0.6895], ["O", 0.3378, 0.1981, 0.4888], ["O", 0.0417, 0.8611, 0.8927], ["O", 0.3903, 0.0498, 0.8718], ["O", 0.5901, 0.6841, 0.8384], ["O", 0.8578, 0.3837, 0.4529], ["Sn", 0.3834, 0.7396, 0.586], ["O", 0.0682, 0.5926, 0.558], ["Sn", 0.6443, 0.863, 0.8331], ["O", 0.2119, 0.7263, 0.4828], ["Ti", 0.9923, 0.9856, 0.8454], ["O", 0.8352, 0.4906, 0.7018], ["Sn", 0.4924, 0.4833, 0.5527], ["Ti", 0.9557, 0.5171, 0.736], ["Sn", 0.6707, 0.2161, 0.6943], ["O", 0.6206, 0.606, 0.689], ["O", 0.4825, 0.6685, 0.7599], ["O", 0.9514, 0.2941, 0.9581], ["O", 0.7579, 0.5074, 0.9449], ["Sn", 0.371, 0.3177, 0.8144], ["O", 0.2643, 0.2639, 0.9244], ["O", 0.2272, 0.3497, 0.7709], ["O", 0.8419, 0.965, 0.8668], ["Sn", 0.9482, 0.5097, 0.8349], ["O", 0.3044, 0.1695, 0.6965], ["O", 0.4715, 0.8855, 0.8015], ["O", 0.606, 0.6083, 0.4363], ["Sn", 0.9055, 0.2285, 0.604], ["O", 0.378, 0.8745, 0.4493], ["O", 0.3327, 0.7652, 0.8835], ["O", 0.6758, 0.2434, 0.4848], ["O", 0.5226, 0.4614, 0.4914], ["Sn", 0.1553, 0.4532, 0.5907], ["O", 0.764, 0.1466, 0.5768]]}, "definitions": "The barrier for holes is the channel's valence edge less the insulator's, and that for electrons is the insulator's conduction edge less the channel's. By our own rule, the glass's valence edge passes over one filled level for every 20 anions, which in oxides usually puts it 0.2 to 0.7 eV under the highest, and with nitrogen can put it further. Its conduction edge passes over up to as many empty levels that are spread over fewer than ten atoms.", "notes_on_the_results": {"why_null": "Most of this design's stacks have no gap, so charge can cross their interfaces and pin the line-up. The mean barriers are left null, as are those of each stack with no gap."}, "run_times": ["r²SCAN and HSE06 on the channel's crystal in our DFT code (8 atoms): 26 s on 16 vCPUs (Intel Xeon).", "melt, quench and vibrations of the glass with PET-MAD, 6 runs (111 atoms): 895 to 1,900 s each on 4 vCPUs (AMD EPYC, Intel Xeon).", "r²SCAN relaxation of the glass in our DFT code, 6 runs (111 atoms): 127 to 674 s each on 16 vCPUs (AMD EPYC, Intel Xeon).", "levels of the glass in our DFT code, once with HSE06 and twice with dielectric-dependent PBE0, 6 runs (111 atoms): 401 to 671 s each on 16 vCPUs (AMD EPYC, Intel Xeon).", "melt and quench of the insulator on the channel with PET-MAD, 10 runs (224 atoms): 416 to 1,428 s each on 16 vCPUs (AMD EPYC, Intel Xeon).", "r²SCAN relaxation of the stack in our DFT code, 10 runs (224 atoms): 136 to 316 s each on 16 vCPUs (AMD EPYC, Intel Xeon)."]}